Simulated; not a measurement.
{"formula": "Sc4NiIrCu2", "space_group": "R-3m", "property": "relaxed structure and formation energy", "method": {"name": "r²SCAN", "program": "dft", "known_error": "On alloys and other crystals with few anions or none in our tests, it missed measured formation enthalpies by 0.05 eV per atom and volumes by 1.5% on average. Its competing phases and elements may have used any of our builds. Put on one zero, their energies agreed within 0.13 meV per atom in nine of ten, but about one magnetic run in fifty ended in another state."}, "notes": ["A learned potential took the relaxation's first steps, and DFT finished it. No distortion of lower symmetry was looked for, except any that an order of spins or orbitals brings, so the crystal may be unstable against one.", "The values with spin–orbit coupling rest on a further run, with no atom moved. All the others leave it out.", "The hull is built from a list of measured and predicted phases of these elements, in the same method. Most of those were relaxed by a learned potential and then loosely by DFT, which in a few left the potential's cell as it was.", "In our tests the cohesive energies of 22 transition metals missed by 0.4 eV per atom on average, and a compound carries its elements' errors in proportion.", "The states at the Fermi level are averaged over about 0.1 eV.", "A label such as Sc1 counts that element's sites, in the structure's order.", "The formation energy is relative to hcp Sc (ferromagnetic in r²SCAN, unlike the real metal; the moments lower that metal by about 40 meV per Sc atom), ferromagnetic fcc Ni, fcc Ir and fcc Cu.", "Our list of phases has no other structure of this formula, so none was compared."], "structure": {"cell": {"a": 4.535, "c": 22.247}, "sites": [["Sc", "6c", 0, 0, 0.1242], ["Sc", "6c", 0, 0, 0.3743], ["Ni", "3a", 0, 0, 0], ["Ir", "3b", 0, 0, 0.5], ["Cu", "6c", 0, 0, 0.2489]], "relaxed_in": "r²SCAN", "before_relaxation": {"source": "a calculated one from the Alexandria database", "space_group": "R-3m", "cell": {"a": 4.566, "c": 22.393}, "sites": [["Sc", "6c", 0, 0, 0.1244], ["Sc", "6c", 0, 0, 0.3744], ["Ni", "3a", 0, 0, 0], ["Ir", "3b", 0, 0, 0.5], ["Cu", "6c", 0, 0, 0.2489]]}}, "values": {"formation_energy_eV_per_atom": -0.552, "energy_above_hull_meV_per_atom": 6, "cohesive_energy_eV_per_atom": 5.01, "band_gap_eV": 0.0, "states_at_fermi_level_per_eV_per_atom": 0.57, "unenhanced_sommerfeld_coefficient_mJ_per_K2_per_mol_of_atoms": 1.34, "density_g_per_cm3": 7.01, "volume_Å3_per_atom": 16.51, "magnetic_order": "none", "formation_energy_with_spin_orbit_eV_per_atom": -0.549, "band_gap_with_spin_orbit_eV": 0.0, "states_at_fermi_level_with_spin_orbit_per_eV_per_atom": 0.57, "dimensions_of_bonding": 3, "is_polar": false, "nearest_neighbours_Å": {"Sc–Cu": 2.76, "Sc–Ni": 2.76, "Sc–Ir": 2.78}, "neighbours": {"Sc1": "1 Ni at 2.76 Å, 4 Cu (3 at 2.76 and 1 at 2.77 Å), 3 Ir at 2.78 Å and 6 Sc (3 at 3.21 and 3 at 3.23 Å)", "Sc2": "3 Ni at 2.77 Å, 4 Cu at 2.79 Å, 1 Ir at 2.80 Å and 6 Sc (3 at 3.19 and 3 at 3.21 Å)", "Ni": "8 Sc (2 at 2.76 and 6 at 2.77 Å) and 6 Cu at 3.22 Å", "Ir": "8 Sc (6 at 2.78 and 2 at 2.80 Å) and 6 Cu at 3.19 Å", "Cu": "8 Sc (3 at 2.76, 1 at 2.77 and 4 at 2.79 Å), 3 Ir at 3.19 Å and 3 Ni at 3.22 Å"}, "lowest_mixture_of_other_formulas": [{"formula": "Sc3IrCu2", "space_group": "P-3m1", "share_of_atoms": 0.75, "formation_energy_eV_per_atom": -0.589, "structure_is_from": "Alexandria"}, {"formula": "ScNi", "space_group": "Pm-3m", "share_of_atoms": 0.25, "formation_energy_eV_per_atom": -0.466, "structure_is_from": "the Materials Project"}], "energy_above_that_mixture_meV_per_atom": 6}, "notes_on_the_results": {"notes": ["The relaxed crystal is itself among the listed phases, one from Alexandria.", "No lower state came from starting with parallel or opposed spins."]}, "run_times": {"relaxation_and_ground_state": ["The learned potential PET-OMat, first guess at the structure, which DFT may not use (8 atoms): 9 s on 4 vCPUs (AMD EPYC).", "r²SCAN single point, 7 runs: from 7 s (8 atoms, 256 k-points, light settings) to 31 s (16 atoms, 128 k-points, spin-polarised, light settings) on 4 vCPUs (AMD EPYC), summing to 1.9 min.", "r²SCAN single point, 2 runs (16 atoms, 128 k-points, spin-polarised, light settings): 14 to 17 s each on 16 vCPUs (AMD EPYC).", "r²SCAN relaxation (8 atoms, 256 k-points, 4 steps): 16 s on 4 vCPUs (AMD EPYC).", "r²SCAN single point with band energies (8 atoms, 392 k-points, bands at 180 k-points): 8 s on 16 vCPUs (AMD EPYC).", "r²SCAN single point with density of states (8 atoms, 196 k-points, 1,568-point k-mesh for the density of states): 13 s on 4 vCPUs (AMD EPYC).", "r²SCAN+SOC single point with density of states (8 atoms, 196 k-points, 1,568-point k-mesh for the density of states): 21 s on 16 vCPUs (AMD EPYC).", "Together these used 26 vCPU-minutes."]}}